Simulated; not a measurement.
{"fragment": "O2", "formula": "O2", "covered_by": "PhEt*, 2 in the cell, or 1.3 a nm²", "abbreviations": {"PhEt": "ethylbenzene, C8H10"}, "face": "Ru(0001)", "about": "Part of a network of reactions for the thermal atomic layer deposition of Ru on itself. The slab was cut from the crystal at rev-vdW-DF2's lattice (a = 2.711, c = 4.276 Å), and is 6.4 Å thick, with its lowest 50% of atoms held. In rev-vdW-DF2's tests of this slab with Cl, CO and an adatom, a finer k-mesh than the energies' moved an energy of adsorption by up to 0.01 eV (0.5%), a wider cell (where the site was the same) by 0.01 eV (0.6%), and more held layers by 0.07 eV (3.3%), where the percentages are of those energies' mean size.", "method": "Plane-wave PAW DFT in our DFT code. rev-vdW-DF2 made the structures and vibrations, from starts that learned potentials proposed, and r²SCAN+rVV10, optB88-vdW and RPBE are single points on those structures. optB88-vdW is close kin to rev-vdW-DF2, so their agreement shows little. RPBE has no dispersion, so it binds large fragments too weakly, to the slab and to each other. A star marks what is adsorbed. Energies are electronic, with no zero-point energy unless they say so. PET-MAD ran with D3 dispersion. The slab is Ru100, with its lowest 50 atoms held, in a cell of 1.59 nm² by 27.5 Å, with a dipole correction. Its k-mesh is 2×2 shifted for structures and 3×3 shifted for energies, which are extrapolated from a Gaussian smearing of 0.2 eV. Each energy had a search for lower electronic states. rev-vdW-DF2's also tested for a magnet, and the other methods have spin only where it found one. In a bond or a structure the slab's atoms are marked (s) and the layer's (l), and z is from the slab's highest atom under the layer alone. Atoms count as bonded within 1.22 times the sum of their covalent radii plus 0.1 Å, and hollows of different stacking aren't told apart. Wavenumbers are with the slab held still, so by the reduced mass the stretch of a bond to one of its atoms is too low, by up to about half where that atom is much the lighter. The layer is held still too, so the stretch of a heavy atom's bond to one of its light atoms can be several times too low. The layer's copies are spectators, and whatever the equation names is added to them. Every structure has that same count, which stay whole on the slab but are arranged anew, and its energy is taken against the layer alone, as its own search arranged it, which needn't be the lowest way. What is added can squeeze the spectators into the rest of a small cell, which can cost more than on a wide face at this coverage. Only a metal atom that is added, bare or in a complex, may bond to spectators, and not if one of its ligands is their like. Any other bond to one counts as another species, and so as another step. Whether such a layer would form, or last at a process's temperature, isn't tested here.", "the_layer_alone_in_rev-vdW-DF2": {"copies_by_their_bonds": {"C to 1 Ru (×5)": 2}}, "known_errors": ["Against 9 binding energies of H, O and small molecules on Ru, Rh and Ir, derived from measurements, the mean absolute error was 0.33 eV (29% of the mean size) in rev-vdW-DF2, 0.49 (43%) in r²SCAN+rVV10, 0.33 (29%) in optB88-vdW and 0.29 (25%) in RPBE. In rev-vdW-DF2, all of them were too strong. RPBE's error is mostly that of NH₃ and two alkanes, which it binds too weakly or not at all. In rev-vdW-DF2, 7 differences between them of over 0.2 eV (0.61 on average) were 25% off, and 100% had the right sign. So rev-vdW-DF2 missed our pass mark (0.2 eV and 25%, with differences under 50% off and 85% right in sign). Trends between faces are barely tested. No measured case had a halogen, a precursor or a large ligand, or was on Mo or a compound.", "That check is of clean faces. Among spectators only two values were checked, water's binding among O on Ru and CO's barrier to burning among O on Rh (with 0.44 of a layer, against the measured 0.5), and the mean absolute error was 0.18 eV (20% of the mean size) in rev-vdW-DF2, 0.33 (37%) in r²SCAN+rVV10, 0.18 (21%) in optB88-vdW and 0.27 (30%) in RPBE. These are too few for a pass.", "A lower arrangement may exist. A fragment that is no step's reactant has seldom had such a start.", "Of 161 random states and tops on covered faces, a search twice as long from another seed found one lower by over 0.1 eV for 29 (18%), by 1.12 eV at most, and only a higher one for 25. It found one for 1 of the 2 that had none.", "In 14 random cases with no spin in the narrower cells, VASP's r²SCAN+rVV10 gave the saddles' heights over their two ends within 0.008 eV of this program's on average (1.0% of their mean size), and 0.04 eV at worst."], "search": "The learned potential PET-MAD relaxed 56 starts, and then 32 changes to the lowest. The starts brought the free molecule down onto the layer or into a hole in it, or took its poses from the clean face, so a lower form may lie behind a barrier. Some were set aside, as it bonded to a spectator (5 starts); it broke up (3 starts). Another learned potential relaxed the lowest again. DFT relaxed 5 of the proposed structures.", "reaction": "O2(g) → O2*", "its_energy_eV": {"covered": {"rev-vdW-DF2": -2.23, "r²SCAN+rVV10": -2.21, "optB88-vdW": -2.3, "RPBE": -1.27, "range": "1.03 eV, 51% of their mean size (0.09 eV without RPBE)", "signs": "agree"}}, "in_rev-vdW-DF2": {"bonded": "O to 1 Ru; O to 2 Ru", "bonds_to_the_slab_Å": {"O1–Ru(s)": [1.98], "O2–Ru(s)": [2.13, 2.2]}, "own_bonds_Å": {"O1–O2": 1.47}, "bader_charge_e": -0.97, "bader_charges_e": {"O1": -0.46, "O2": -0.51}, "work_function_eV": {"the_layer_alone": 3.92, "with_it": 4.08}, "wavenumbers_cm-1": "164 217 306 387 451 650", "to_the_nearest_spectators_Å": ["O2–H(l) 2.28", "O2–H(l) 2.30"], "structure_Å": "O1 0.00 0.00 1.85; O2 -1.25 -0.75 1.64; Ru(s) 0.51 0.17 -0.05; Ru(s) -2.18 0.14 -0.06; Ru(s) -0.92 -2.14 -0.04; H(l) -0.27 -2.65 2.43; H(l) -3.18 0.14 2.49"}, "notes": ["So that value says nothing of the layer's effect, and isn't given."], "doubts": ["Some of these results are doubtful; see the notes after them."], "notes_on_the_results": {"doubts": ["In rev-vdW-DF2 4 of 5 starts of O2* didn't stay as they were. The lowest of those became 2 O*, 3.27 eV below the given state, which may be short-lived."]}, "run_times": ["a search for a fragment's layers with the learned potential PET-MAD (208 atoms): 3,954 s on 16 vCPUs (AMD EPYC).", "anneals by molecular dynamics, and relaxations with a learned potential, and not DFT (136 atoms): 114 s on one shared H100.", "relaxations with a learned potential, and not DFT, 2 runs (136 to 138 atoms): 2 s each on one shared H100.", "rev-vdW-DF2 relaxation of a slab in our DFT code, 13 runs (136 to 138 atoms): 252 to 3,818 s each on 16 vCPUs (AMD EPYC, Intel Xeon).", "rev-vdW-DF2 single point on a slab in our DFT code, with a search for lower electronic states, 5 runs (136 to 138 atoms): 80 to 1,304 s each on 16 vCPUs (AMD EPYC).", "a search for a fragment's poses with the learned potential PET-MAD (102 atoms): 189 s on 16 vCPUs (AMD EPYC).", "a search for a fragment's poses among spectators with the learned potential PET-MAD (138 atoms): 398 s on 16 vCPUs (AMD EPYC).", "r²SCAN+rVV10 single point on a slab in our DFT code, with a search for lower electronic states, 3 runs (136 to 138 atoms): 437 to 548 s each on 16 vCPUs (AMD EPYC).", "optB88-vdW single point on a slab in our DFT code, with a search for lower electronic states, 3 runs (136 to 138 atoms): 120 to 253 s each on 16 vCPUs (AMD EPYC, Intel Xeon).", "RPBE single point on a slab in our DFT code, with a search for lower electronic states, 3 runs (136 to 138 atoms): 109 to 150 s each on 16 vCPUs (AMD EPYC).", "rev-vdW-DF2 force constants of an adsorbate by finite differences in our DFT code (138 atoms): 624 s on 16 vCPUs (Intel Xeon)."]}